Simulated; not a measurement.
{"formula": "Tm3Mn3Ga2Si", "space_group": "P-62m", "property": "electric field gradients and quadrupole couplings", "method": {"name": "r²SCAN", "program": "our DFT code", "known_error": "In our tests on 74 crystals, none a known magnet or with a U, 83 quadrupole couplings lay typically 10% from the measured ones, but small ones can be far off, and in four salts with nearly degenerate d orbitals Fe's Mössbauer splittings were mostly 1.6 to 3 times too large."}, "notes": ["The gradients are for atoms at rest. Vzz is the tensor's principal value of largest size. A coupling is the size of eQVzz/h, for the isotope's tabulated quadrupole moment Q (Stone, IAEA, INDC(NDS)-0833, 2021).", "In our tests on five metals of lanthanides with 4f in the core, each relaxed in both codes, our DFT code's and VASP's gradients at atoms other than the lanthanide and Pt differed by up to a quarter, and small ones and their asymmetries by more.", "Any hyperfine field from the 4f moments of Tm is left out.", "The remaining notes are on the crystal's structure and ground state.", "Tm is calculated as trivalent, with its 4f electrons held in the core, so their moment and levels are left out. Its PAW file is pslibrary's, regenerated with an added f projector that was set by agreement with VASP.", "r²SCAN can give a metal moments that are too large, or that the real one lacks, and can choose the wrong order.", "r²SCAN's large moments on Mn made several metals' volumes over 5% too large in our tests."], "caution": "Some of these results are doubtful; see the notes after them.", "structure": {"cell": {"a": 6.989, "c": 4.079}, "sites": [["Tm", "3f", 0.4168, 0, 0], ["Mn", "3g", 0.7687, 0, 0.5], ["Ga", "2d", "1/3", "2/3", 0.5], ["Si", "1a", 0, 0, 0]], "relaxed_in": "r²SCAN", "starting_structure": "a calculated one from the Materials Project"}, "values": {"sites": {"Tm": {"Vzz_1e21_V_per_m2": null}, "Mn": {"Vzz_1e21_V_per_m2": -3.0, "asymmetry": 0.91, "isotope": "55Mn", "quadrupole_coupling_size_MHz": 24.0, "highest_NQR_line_MHz": 6.44}, "Ga": {"Vzz_1e21_V_per_m2": 2.66, "asymmetry": 0.66, "Vzz_axis": "at right angles to c", "isotope": "69Ga", "quadrupole_coupling_size_MHz": 11.0, "highest_NQR_line_MHz": 5.88}, "Si": {"Vzz_1e21_V_per_m2": -1.14, "asymmetry": 0.22}}}, "ground_state": {"method": "r²SCAN", "program": "our DFT code", "energy_above_hull_meV_per_atom": 8, "magnetic_order_without_4f_moments": "antiferromagnetic"}, "notes_on_the_results": {"notes": ["In 10²¹ V/m², Vzz comes out as +8.56 (asymmetry 0.79) at Tm. That isn't given as a value, since the 4f electrons are frozen as a round shell, which leaves out their own gradient.", "By Löwdin's projections, Ga's p orbital along the axis of Vzz holds 0.96 electrons, and the two across it 0.98 each on average. These counts move charge from anions to cations, so they compare only between sites with like neighbours, and to about 0.03 electron. In our tests an imbalance of under 0.2 electron followed the gradient poorly.", "At Mn and Si, a coarser mesh of k-points may change the gradient by up to a quarter, or by 0.04 × 10²¹ V/m² where it is small.", "The gradients are those of the magnetic state, whose order, uneven filling of the orbitals or slight distortion can give a site a gradient or an asymmetry that the structure's symmetry forbids. Where it makes a site's atoms differ, the largest is given. Vzz runs from +1.31 to +2.66 at Ga, from −7.50 to +8.56 at Tm and from −3.00 to +2.41 at Mn. An NQR line leaves out the hyperfine field of that order, which would split it.", "Where the asymmetry is near 1, Vzz's sign and axis say little.", "The remaining notes are on the crystal's structure and ground state.", "A non-collinear magnetic order, of which none was calculated, is likely to be lower.", "In its magnetic order, a distortion strains the crystal by up to 0.5% and shifts atoms by up to 0.03 Å, which is averaged out in the structure that is given."]}, "run_times": {"this_property": ["Our DFT code, r²SCAN single point with electric field gradients, 2 runs (18 atoms, spin-polarised): 60 s (240 k-points) and 2.2 min (540 k-points) on 16 vCPUs (AMD EPYC).", "Our DFT code, r²SCAN single point (18 atoms, 312 k-points, spin-polarised): 1.9 min on 16 vCPUs (AMD EPYC).", "Together these used 82 vCPU-minutes."]}}